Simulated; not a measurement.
{"formula": "Ag5OF4", "space_group": "I4/m", "property": "magnetocrystalline anisotropy and orbital moments", "method": {"name": "r²SCAN with spin–orbit coupling, by second variation with a local stand-in for r²SCAN's exchange–correlation kernel in the spins' response", "program": "dft", "known_error": "On 20 ferromagnetic metals in our tests, given their measured structures and orders, it had the measured easy direction for 15 and the anisotropy constant within a factor of two for 10, but another order can reverse its sign."}, "notes": ["These values belong to the calculated collinear order, which may well not be the real one, and another order would have others.", "The finest k-mesh has 2,880 points, with 87 empty bands and a smearing of 0.1 eV.", "An element's sites are numbered as they come in the structure.", "The remaining notes are on the crystal's structure and ground state.", "Without a U, r²SCAN can turn an insulating oxide or halide with moments into a metal.", "r²SCAN can give a metal moments that are too large, or that the real one lacks, and can choose the wrong order."], "caution": "The crystal's structure or ground state is in some doubt; see the notes after the results.", "structure": {"cell": {"a": 7.67, "c": 4.811}, "sites": [["Ag", "2a", 0, 0, 0], ["Ag", "8h", 0.2267, 0.3978, 0], ["O", "2b", 0, 0, 0.5], ["F", "8h", 0.0575, 0.6881, 0]], "relaxed_in": "r²SCAN", "starting_structure": "a calculated one from the Alexandria database"}, "values": {"anisotropy_constant_MJ_per_m3": null}, "ground_state": {"method": "r²SCAN", "program": "dft", "energy_above_hull_meV_per_atom": 41, "magnetic_order": "ferromagnetic", "kind_of_order_is_decided_in_this_method": false}, "notes_on_the_results": {"notes": ["None of the figures below is given as a value, since it is an oxide or a halide that comes out as a metal, which is often false and then spoils the anisotropy.", "Spin–orbit coupling is added to the collinear state by second variation. In r²SCAN the spin moments within atomic spheres are Ag1 0.13, Ag2 0.11, O 0.31, F 0.03 μB. The net spin moment gives μ₀M = 0.08 T.", "The easy axis comes out as c. Spins at right angles to it, along a, cost 0.135 meV per magnetic atom more, so K = 0.152 MJ/m³, to within about 0.148 from the k-points and their smearing.", "Orbital moments within atomic spheres, in second variation, with the spins along c and then along a, and positive where parallel to the atom's spin: Ag1 0.004 and 0.051; Ag2 0.037 and 0.024; O −0.024 and −0.026 μB.", "The remaining notes are on the crystal's structure and ground state.", "The magnetic order is undecided, since the lowest states are too close to rank with confidence."]}, "run_times": {"this_property": ["r²SCAN single point with force-theorem magnetic anisotropy, 2 runs (10 atoms, 360 k-points, spin-polarised): 32 s and 77 s (2,880-point k-mesh for the non-self-consistent bands) on 16 vCPUs (AMD EPYC).", "pymatgen, Ewald sums of magnetic dipoles: 2 s on 4 vCPUs (Intel Xeon).", "Together these used 29 vCPU-minutes."]}}